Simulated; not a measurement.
{"material": "amorphous Ni₅₁N₂₈Si₂₁", "nominal_atomic_percent": {"N": 28.0, "Ni": 51.0, "Si": 21.0}, "how_its_cells_were_made": "The learned potential PET-MAD-S 1.6 cooled 6 melts of about 100 atoms (starting temperature 2000 to 2400 K) at 45 to 53 K/ps, with its pressure corrected to DFT's, to 45% of their starting temperature, and then to 300 K in a few ps. VASP, in r²SCAN at one k-point, without spin, then relaxed each glass's atoms and volume at 0 K. Springs keep nitrogen atoms from pairing while a cell is hot, so a real melt might lose that nitrogen as gas. So fast a quench leaves more disorder than a real glass has, and the composition may really crystallise or unmix. A quench can leave far fewer Si–N bonds than a sputtered film has.", "caution": "Some of these results are doubtful; see the notes after them.", "cell": "Number 5 of 6. One cell's values scatter about the glass's.", "atoms_in_the_cell": {"N": 28, "Ni": 51, "Si": 21}, "structure": {"method": "A learned potential's quench, relaxed in r²SCAN by VASP.", "cubic_cell_side_angstrom": 10.22, "positions_angstrom": {"N": [[0.68, 2.64, 4.24], [1.58, 9.96, 8.39], [8.91, 2.79, 0.79], [1.56, 1.08, 1.21], [7.2, 10.18, 7.71], [0.2, 8.79, 0.35], [0.94, 3.89, 9.42], [3.27, 5.11, 8.14], [3.34, 3.28, 1.78], [2.52, 1.55, 6.98], [4.3, 0.58, 1.7], [1.53, 9.49, 5.67], [3.42, 1.83, 9.57], [9.56, 7.88, 4.73], [2.15, 7.71, 4.1], [2.69, 8.56, 1.02], [1.62, 7.11, 8.88], [9.54, 4.36, 6.3], [0.58, 9.7, 2.92], [9.73, 0.96, 6.81], [3.5, 7.45, 6.72], [1.38, 5.76, 6.15], [4.3, 9.33, 4.85], [8.17, 4.84, 3.16], [6.1, 9.75, 10.2], [4.47, 9.93, 7.95], [5.48, 7.28, 2.95], [9.47, 8.66, 8.04]], "Ni": [[7.02, 0.2, 3.63], [3.38, 4.2, 5.1], [1.92, 3.58, 3.11], [6.37, 6.19, 8.08], [9.46, 1.61, 4.82], [6.64, 8.55, 6.81], [5.09, 0.29, 5.98], [8.18, 4.33, 5.01], [0.66, 1.42, 2.87], [6.65, 5.94, 3.27], [8.39, 1.86, 2.31], [6.15, 2.41, 6.75], [8.59, 8.91, 0.02], [8.49, 5.12, 7.58], [4.43, 5.67, 9.44], [8.91, 1.11, 0.02], [9.77, 7.28, 1.36], [0.61, 4.27, 7.7], [6.44, 7.9, 9.89], [8.72, 4.94, 1.39], [4.3, 6.07, 3.75], [4.63, 0.13, 3.41], [8.77, 2.76, 6.91], [7.17, 3.18, 0.37], [5.07, 2.22, 4.43], [5.76, 4.5, 5.16], [4.7, 4.33, 7.31], [0.54, 3.3, 0.96], [4.45, 9.19, 0.69], [9.74, 3.74, 3.29], [8.44, 6.38, 9.69], [5.78, 1.7, 2.0], [4.52, 8.02, 8.4], [8.93, 9.54, 2.48], [0.99, 4.0, 5.38], [7.26, 6.51, 5.7], [2.76, 3.59, 8.99], [2.43, 7.08, 2.33], [9.05, 6.41, 3.52], [0.55, 5.57, 10.06], [9.22, 3.51, 9.33], [7.61, 0.43, 5.95], [1.81, 5.91, 4.27], [9.72, 6.24, 5.84], [2.77, 5.03, 1.09], [5.7, 8.11, 4.55], [6.98, 8.18, 2.31], [6.76, 3.61, 2.99], [5.18, 2.56, 9.16], [5.06, 4.06, 1.01], [4.95, 6.7, 1.34]], "Si": [[7.2, 0.1, 1.25], [1.17, 0.47, 6.82], [6.59, 5.52, 0.24], [4.41, 3.88, 3.15], [8.36, 7.38, 7.61], [2.95, 8.51, 5.42], [3.85, 2.39, 6.29], [1.34, 9.6, 1.37], [0.73, 8.59, 8.93], [5.87, 0.46, 8.69], [2.93, 7.15, 10.19], [0.76, 8.74, 4.32], [7.29, 2.24, 4.7], [5.01, 6.5, 6.18], [2.33, 6.36, 7.43], [3.06, 0.63, 8.39], [7.95, 8.62, 4.67], [0.75, 5.49, 2.17], [6.89, 3.8, 8.37], [3.15, 1.69, 1.04], [8.88, 0.15, 8.16]]}}, "density": {"method": "The volume that VASP's r²SCAN gave after the learned potential's quench.", "known_error": "Against 31 measured amorphous metals it was 3% high on average, and its root-mean-square error in a change was 9%.", "g_per_cm3": 6.18}, "resistivity": {"method": "Calculated by the Kubo–Greenwood formula, in r²SCAN without spin, by our plane-wave PAW DFT code, at 500 eV on a shifted 3×3×3 mesh. The formula's delta function is broadened to a half-width of 0.1 eV at 1/e of its height. The conductivity is averaged over the axes. The structure is VASP's relaxed one, with no thermal motion, so the temperature enters only by the Fermi function. Spin–orbit coupling, localisation beyond the cell, and a real sample's impurities, voids and surfaces are left out.", "known_error": "It narrowly missed our bar on 93 measured amorphous metals with under 40% of Mn, Fe and Co. It was about 10% low on average, and the root-mean-square error of the logarithm was 26% (32% among films), against 53% for one constant. By a split made afterwards, the 71 that are based on transition metals give 21% against 28%, with 83% of clearly different pairs in the right order, where our bar is 85%. All ten that measure over 300 µΩ cm came out at 0.4 to 0.7 of that. Only one of the 93 held nitrogen, and none was a boride or phosphide of an early transition metal.", "cautions": ["Some of these results are doubtful; see the notes after them."], "at_300_k_microohm_cm": 344.0, "at_other_broadenings_microohm_cm": {"0.05 eV": 329.0, "0.2 eV": 300.0, "0.4 eV": 259.0}, "notes_on_the_results": {"cautions": ["In this cell, the program found no broadening at which the conductivity is level at 300 K.", "The ten checked alloys that were calculated at over 200 µΩ cm came out at 0.5 to 1.4 of their measured values, and mostly too low."]}}, "density_of_states": {"method": "Our sums over the same levels, in r²SCAN without spin, by our plane-wave PAW DFT code, each broadened by exp(−x²/s²) with s = 0.15 eV, and counting both spins.", "known_error": "It wasn't checked against measurements. A measured Sommerfeld coefficient is larger than the bare one, by the electrons' coupling to vibrations and spins.", "at_the_fermi_level_per_ev_and_atom": 0.46}, "notes_on_the_results": {"caution": ["Some or all of this alloy's cells have partly unmixed, into domains about as wide as a cell. So the values can depend on the cell's size, and needn't be a uniform glass's."]}, "run_times": ["r²SCAN ground state and Kubo–Greenwood sums in our DFT code (100 atoms): 141 s on 16 vCPUs (AMD EPYC)."]}